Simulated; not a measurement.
{"formula": "Tl2Pb2US6", "space_group": "C2/m", "property": "spin–orbit splittings at the band edges", "method": {"name": "r²SCAN with spin–orbit coupling", "program": "dft", "known_error": "In our tests on 11 semiconductors with no atom heavier than tellurium, r²SCAN's split-off energies were typically 5% under the measured ones (in Carrier and Wei, arXiv:cond-mat/0403409), while its gaps are usually too narrow, and its spin splittings have had only one test against measurement (Sakano et al., arXiv:1205.3005)."}, "notes": ["The bands, and so the gap, were made self-consistent with spin–orbit coupling, with no atom moved.", "The crystal has an inversion, which with time reversal keeps every level twofold, so no band's spins are split.", "Coordinates of k are in the reciprocal axes of the conventional cell.", "The remaining notes are on the crystal's structure and ground state.", "Without spin–orbit coupling, the gap in r²SCAN+rVV10 of a compound of Pb, Bi or Po can be far wider than the real one, as it is in PbTe and Bi₂Te₃.", "With spin–orbit coupling a gap in r²SCAN+rVV10 is usually too narrow, so it needn't be nearer the real one than the gap without."], "structure": {"cell": {"a": 7.238, "b": 12.274, "c": 7.566, "beta": 109.08}, "sites": [["Tl", "4g", 0, 0.1745, 0], ["Pb", "4h", 0, 0.332, 0.5], ["U", "2c", 0, 0, 0.5], ["S", "4i", 0.2135, 0, 0.2878], ["S", "8j", 0.2175, 0.1483, 0.7036]], "relaxed_in": "r²SCAN+rVV10", "starting_structure": "a calculated one from the Alexandria database"}, "values": {"r²SCAN_gap_without_the_coupling_eV": 1.18, "r²SCAN_gap_with_the_coupling_eV": 0.97, "valence_top_at": "zone-boundary point k = (0.5, 0.5, −0.5)", "conduction_bottom_at": "near k = (0.33, 1, −0.42)", "valence_spin_splitting_meV": 0, "valence_spin_splitting_coefficient_α_eV_Å": 0, "conduction_spin_splitting_meV": 0, "conduction_spin_splitting_coefficient_α_eV_Å": 0}, "ground_state": {"method": "r²SCAN+rVV10", "program": "dft", "energy_above_hull_meV_per_atom": 47, "magnetic_order": "none"}, "notes_on_the_results": {"notes": ["Without the coupling, the conduction edge at the zone-boundary point k = (0.5, 0.5, 0) has three levels within 335 meV. With it, the second pair of levels there lies 435 meV higher than the first, and the third 622 meV higher. The closest fit to one threefold level has a split-off energy of 455 meV. That doesn't count as a value, since they may be unrelated f levels of U.", "Without the coupling, the valence edge isn't a threefold level that lies clear of the other bands, so it gets no split-off energy."]}, "run_times": {"this_property": ["r²SCAN single point, 2 runs (11 atoms): 14 s (30 k-points) and 37 s (135 k-points) on 4 vCPUs (Intel Xeon).", "r²SCAN single point with band energies (11 atoms, 30 k-points, bands at 77 k-points): 12 s on 16 vCPUs (Intel Xeon).", "r²SCAN single point with band energies (11 atoms, 30 k-points, bands at 48 k-points): 29 s on 4 vCPUs (Intel Xeon).", "r²SCAN+SOC single point with band energies (11 atoms, 30 k-points, with a search for the band edges over many further k-points): 11 s on 16 vCPUs (AMD EPYC).", "Together these used 11 vCPU-minutes."]}}